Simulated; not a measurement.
{"step": "MoO2(acac)2* → MoO2(acac)* + acac*", "covered_by": "CO*, 16 in the cell, or 9.1 a nm²", "abbreviations": {"acac": "acetylacetonate, C5H7O2"}, "face": "Mo(110)", "about": "Part of a network of reactions for the thermal atomic layer deposition of Mo on itself. The slab was cut from the crystal at rev-vdW-DF2's lattice (a = 3.149 Å), and is 6.7 Å thick, with its lowest 50% of atoms held. In rev-vdW-DF2's tests of this slab with Cl, CO and an adatom, a finer k-mesh than the energies' moved an energy of adsorption by up to 0.03 eV (1.5%), a wider cell (where the site was the same) by 0.02 eV (0.8%), and more held layers by 0.02 eV (0.9%), where the percentages are of those energies' mean size. ", "method": "Plane-wave PAW DFT in our DFT code. rev-vdW-DF2 made the structures and vibrations, from starts that learned potentials proposed, and r²SCAN+rVV10, optB88-vdW and RPBE are single points on those structures. optB88-vdW is close kin to rev-vdW-DF2, so their agreement shows little. RPBE has no dispersion, so it binds large fragments too weakly, to the slab and to each other. A star marks what is adsorbed. Energies are electronic, with no zero-point energy unless they say so. PET-MAD ran with D3 dispersion. The slab is Mo100, with its lowest 50 atoms held, in a cell of 1.75 nm² by 27.5 Å, with a dipole correction. Its k-mesh is 2×2 shifted for structures and 3×3 for energies, which are extrapolated from a Gaussian smearing of 0.2 eV. Each energy had a search for lower electronic states. rev-vdW-DF2's also tested for a magnet, and the other methods have spin only where it found one. In a bond or a structure the slab's atoms are marked (s) and the layer's (l), and z is from the slab's highest atom under the layer alone. Atoms count as bonded within 1.22 times the sum of their covalent radii plus 0.1 Å, and hollows of different stacking aren't told apart. Wavenumbers are with the slab held still, so by the reduced mass the stretch of a bond to one of its atoms is too low, by up to about half where that atom is much the lighter. The layer is held still too, so the stretch of a heavy atom's bond to one of its light atoms can be several times too low. The layer's copies are spectators, and whatever the equation names is added to them. Every structure has that same count, which stay whole on the slab but are arranged anew, and its energy is taken against the layer alone, as its own search arranged it, which needn't be the lowest way. What is added can squeeze the spectators into the rest of a small cell, which can cost more than on a wide face at this coverage. Only a metal atom that is added, bare or in a complex, may bond to spectators, and not if one of its ligands is their like. Any other bond to one counts as another species, and so as another step. Whether such a layer would form, or last at a process's temperature, isn't tested here. Each reactant and product is at its lowest found, in a cell of its own with the whole layer. But MoO2(acac)2* was sought by landing the free molecule, so a lower form may lie behind a barrier. A path may pass through such a form, and the values still count from the given one.", "the_layer_alone_in_rev-vdW-DF2": {"copies_by_their_bonds": {"C to 1 Mo": 5, "C to 3 Mo": 4, "C to 2 Mo": 3, "C to 2 Mo; O to 1 Mo": 2, "C to 3 Mo; O to 1 Mo": 1, "C to 4 Mo; O to 2 Mo": 1}}, "search": "The learned potential PET-MAD began 32 scans, tried tops in 112 further arrangements of the spectators, and refined the lowest. DFT tried 1 of its lowest paths, and a lower one may exist. Moves between sites, of the spectators too, are taken to be faster than the step.", "known_errors": ["Against 15 barriers of small molecules on Ru, Rh, Ir and NiAl, derived from measurements (three are those of functionals that match molecular beams, one of them RPBE), the mean absolute error was 0.41 eV (46% of the mean size) in rev-vdW-DF2, 0.50 (55%) in r²SCAN+rVV10, 0.35 (39%) in optB88-vdW and 0.16 (18%) in RPBE. On average rev-vdW-DF2 put the 7 from the gas 0.56 eV (77%) too low, the 5 splittings on the surface 0.29 eV (31%) too low and the 3 recombinations 0.28 eV (22%) too high. In rev-vdW-DF2, 29 differences between them of over 0.2 eV (0.87 on average) were 58% off, and 86% had the right sign. So rev-vdW-DF2 missed our pass mark (0.2 eV and 25%, with differences under 50% off and 85% right in sign). RPBE met it. Trends between faces are barely tested. No measured case had a halogen, a precursor or a large ligand, or was on Mo or a silicide.", "In all 26 whole reactions that were checked against tabulated enthalpies (of metal halides, carbonyls and RuO₄), all four methods put the way from the gaseous precursor to the film too far uphill, by a mean 1.6 to 1.9 eV a molecule (47% to 57% of the mean size). Their spread doesn't show this error, and how it's shared among the steps is unknown.", "That check is of clean faces. Among spectators only two values were checked, water's binding among O on Ru and CO's barrier to burning among O on Rh (with 0.44 of a layer, against the measured 0.5), and the mean absolute error was 0.18 eV (20% of the mean size) in rev-vdW-DF2, 0.33 (37%) in r²SCAN+rVV10, 0.18 (21%) in optB88-vdW and 0.27 (30%) in RPBE. These are too few for a pass.", "A lower arrangement may exist. A fragment that is no step's reactant has seldom had such a start.", "Of 161 random states and tops on covered faces, a search twice as long from another seed found one lower by over 0.1 eV for 29 (18%), by 1.12 eV at most, and only a higher one for 25. It found one for 1 of the 2 that had none.", "In 14 random cases with no spin in the narrower cells, VASP's r²SCAN+rVV10 gave the saddles' heights over their two ends within 0.008 eV of this program's on average (1.0% of their mean size), and 0.04 eV at worst."], "outcome": "The top is a saddle that was converged on DFT's forces, with a negative curvature along its mode. DFT relaxations from its two sides gave the structures before and after it. Those could stop at 0.05 eV/Å, so either may be a shelf and no true minimum. It's the highest point of a path of several stages, not all of which DFT followed. The reactants are still whole on both sides of this saddle, so it only changes how they're bound. A further search went on from there towards the products, and its top lies 0.34 eV lower in rev-vdW-DF2.", "top_above_the_reactants_eV": {"covered": {"rev-vdW-DF2": 1.44, "r²SCAN+rVV10": 1.59}}, "top_above_the_free_molecule_eV": {"covered": {"rev-vdW-DF2": -2.34, "r²SCAN+rVV10": -2.8, "optB88-vdW": -2.47, "RPBE": 2.11, "range": "4.91 eV, 202% of their mean size (0.46 eV without RPBE)", "signs": "differ, but only by RPBE's"}, "clean": {"rev-vdW-DF2": -5.96, "r²SCAN+rVV10": -6.57, "optB88-vdW": -5.92, "RPBE": -2.52}}, "rise_of_the_top_from_the_clean_face_eV": {"rev-vdW-DF2": 3.62, "r²SCAN+rVV10": 3.77, "optB88-vdW": 3.44, "RPBE": 4.63, "range": "1.19 eV, 31% of their mean size (0.33 eV without RPBE)", "signs": "agree"}, "entrance": "PET-MAD pressed the molecule through the layer onto the slab and lifted it off in several ways, and DFT relaxed only the highest point of the lowest one or two, with the height of its centre held and springs that keep its bonds from stretching far, which can raise it. A point whose layer then moved by over 0.8 Å is passed over, so the easiest way in may be lower. It lay 5.1 Å from the slab, and at -0.52 eV against the free molecule in rev-vdW-DF2. So no clear barrier over the gas was seen, but the potential may hide one further in. The layer moved by up to 0.4 Å in that relaxation, so a point further in may lie higher.", "rates": {"about": "By transition-state theory, at kT/h over the highest in free energy of the top and the two sides, with no tunnelling, diffusion or count of equivalent paths. Where two fragments meet, a constant is per site, and is to be multiplied by both coverages. The adsorbate's atoms vibrate harmonically on a rigid slab, with imaginary modes and those under 50 cm⁻¹ raised to that, which understates the entropy of what is loosely bound. They leave out the layer's own vibrations and the entropy of its arrangements. The products apart have no energy here, so no rise to them is counted.", "°C": [200, 300, 400], "forward": {"rev-vdW-DF2_zero_point_change_to_the_top_eV": -0.1, "rev-vdW-DF2_prefactor_over_the_top_at_300_°C_per_s": "1.3e+13", "log10_rate_constant_per_s": {"rev-vdW-DF2": [-1.2, 1.4, 3.2], "r²SCAN+rVV10": [-2.8, 0.1, 2.1], "optB88-vdW": [-1.5, 1.1, 3.0], "RPBE": [-3.6, -0.7, 1.5], "range": [2.4, 2.1, 1.7], "range_without_RPBE": [1.6, 1.3, 1.1]}}, "from_the_gas": {"about": "Of an ideal gas that is trapped at every collision, and then either leaves or takes this step, on 15 sites a nm². It assumes a free way to where the path begins, which may be a ready hole in the layer, so the real chance may be orders of magnitude lower.", "collisions_per_site_and_s_at_10_Pa": [4500.0, 4100.0, 3700.0], "log10_chance_per_collision_if_the_way_in_is_free": {"rev-vdW-DF2": [0.0, 0.0, 0.0], "r²SCAN+rVV10": [0.0, 0.0, 0.0], "optB88-vdW": [0.0, 0.0, 0.0], "RPBE": [-31.5, -27.5, -24.7], "range": [31.5, 27.5, 24.7], "range_without_RPBE": [0.0, 0.0, 0.0]}}}, "in_rev-vdW-DF2": {"apart": {"MoO2(acac)2*": "Mo to 2 Mo; O to 1 Mo; O to 3 Mo (×2)"}, "along_the_path": {"before": {"eV_against_the_top_on_the_structures_mesh": -1.22, "parting_Mo1–O15_Å": 2.16, "bonded": "Mo to 3 Mo; C to 1 Mo; C to 2 Mo; O to 2 Mo (×2); O to 3 Mo"}, "top": {"eV_against_the_top_on_the_structures_mesh": 0.0, "parting_Mo1–O15_Å": 2.13, "bonded": "Mo to 3 Mo; C to 1 Mo; C to 2 Mo; O to 2 Mo (×2); O to 3 Mo"}, "after": {"eV_against_the_top_on_the_structures_mesh": -0.46, "parting_Mo1–O15_Å": 2.16, "bonded": "Mo to 4 Mo; O to 1 Mo; C to 1 Mo; C to 2 Mo; O to 2 Mo (×2); O to 3 Mo"}}, "at_the_top": {"bonds_to_the_slab_Å": {"Mo1–Mo(s)": [2.71, 2.94, 3.05], "C8–Mo(s)": [2.22], "C10–Mo(s)": [2.39, 2.46], "O15–Mo(s)": [2.14, 2.42], "O30–Mo(s)": [2.08, 2.15], "O31–Mo(s)": [2.06, 2.08, 2.12]}, "own_bonds_Å": {"C2–C6": 1.51, "C6–O7": 1.22, "C6–C8": 1.51, "C8–C10": 1.49, "C10–C11": 1.52, "Mo1–O15": 2.13, "C10–O15": 1.43, "C16–C20": 1.49, "Mo1–O21": 2.0, "C20–O21": 1.3, "C20–C22": 1.39, "C22–C24": 1.4, "C24–C25": 1.49, "Mo1–O29": 1.99, "C24–O29": 1.31, "Mo1–O30": 1.92, "Mo1–O31": 2.0}, "bader_charge_e": -1.69, "bader_charges_e": {"Mo1": 1.88, "C2": -0.01, "C6": 0.97, "O7": -1.11, "C8": -0.31, "C10": 0.18, "C11": 0.02, "O15": -1.09, "C16": 0.03, "C20": 0.69, "O21": -1.1, "C22": -0.01, "C24": 0.69, "C25": 0.02, "O29": -1.09, "O30": -1.02, "O31": -1.08}, "work_function_eV": {"the_layer_alone": 6.41, "with_it": 4.88}, "wavenumbers_cm-1": "89i 21 33 56 92 98 107 110 111 120 133 142 156 164 173 180 187 194 219 233 247 265 290 298 313 323 374 396 410 426 440 460 483 501 524 529 535 543 565 574 619 628 656 734 794 824 909 928 930 933 961 979 997 1007 1008 1012 1013 1060 1129 1136 1161 1263 1279 1305 1327 1344 1351 1353 1395 1404 1409 1413 1417 1421 1426 1427 1478 1530 1653 2932 2948 2951 2963 2998 3002 3004 3012 3027 3054 3059 3060 3089 3116", "to_the_nearest_spectators_Å": ["H26–O(l) 2.33", "H9–C(l) 2.37", "H13–O(l) 2.38"]}}, "notes": ["In RPBE the reactant lies above the free molecule at this structure, so barriers and rates from that state mean little there."], "doubts": ["Some of these results are doubtful; see the notes after them."], "notes_on_the_results": {"doubts": ["In rev-vdW-DF2 1 of 4 starts of MoO2(acac)2* on the clean face didn't stay as they were. The lowest of those became MoO(acac)2* + O*, 0.04 eV below the given state, which may be short-lived."]}, "run_times": ["a search for a fragment's layers with the learned potential PET-MAD (166 atoms): 9,360 s on 16 vCPUs (AMD EPYC).", "anneals by molecular dynamics, and relaxations with a learned potential, and not DFT (132 atoms): 78 s on one shared H100.", "relaxations with a learned potential, and not DFT (132 atoms): 2 s on one shared H100.", "rev-vdW-DF2 relaxation of a slab in our DFT code, 4 runs (132 atoms): 332 to 587 s each on 16 vCPUs (AMD EPYC, Intel Xeon).", "rev-vdW-DF2 single point on a slab in our DFT code, with a search for lower electronic states, 2 runs (132 atoms): 164 to 453 s each on 16 vCPUs (AMD EPYC, Intel Xeon).", "a search for a fragment's poses with the learned potential PET-MAD (131 atoms): 2,301 s on 16 vCPUs (AMD EPYC).", "a search for a step's saddles with the learned potential PET-MAD, 3 runs (131 to 163 atoms): 2,277 to 5,533 s each on 16 vCPUs (AMD EPYC, Intel Xeon).", "a search for a fragment's poses among spectators with the learned potential PET-MAD (163 atoms): 2,706 s on 16 vCPUs (AMD EPYC).", "rev-vdW-DF2 search for a saddle and its ends in our DFT code, with the learned potential PET-MAD choosing the steps, 2 runs (163 atoms): 4,019 to 9,122 s each on 16 vCPUs (AMD EPYC, Intel Xeon).", "a run of our DFT code that needed more memory, 2 runs (132 to 163 atoms): 203 to 281 s each on 16 vCPUs (AMD EPYC).", "rev-vdW-DF2 single point on a slab in our DFT code, with a search for lower electronic states, 2 runs (132 to 163 atoms): 408 to 1,333 s each on 32 vCPUs (AMD EPYC, Intel Xeon).", "r²SCAN+rVV10 single point on a slab in our DFT code, with a search for lower electronic states, 2 runs (132 to 163 atoms): 353 to 412 s each on 16 vCPUs (AMD EPYC).", "optB88-vdW single point on a slab in our DFT code, with a search for lower electronic states, 2 runs (132 to 163 atoms): 138 to 203 s each on 16 vCPUs (AMD EPYC, Intel Xeon).", "RPBE single point on a slab in our DFT code, with a search for lower electronic states, 2 runs (132 to 163 atoms): 234 to 350 s each on 16 vCPUs (Intel Xeon).", "rev-vdW-DF2 force constants of an adsorbate by finite differences in our DFT code, 6 runs (163 atoms): 1,291 to 2,269 s each on 16 vCPUs (AMD EPYC, Intel Xeon)."]}